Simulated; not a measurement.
{"formula": "MgSn3", "space_group": "P6_3/mmc", "property": "Mössbauer parameters", "of": {"nucleus": "119Sn"}, "method": {"name": "r²SCAN", "program": "dft", "known_error": "In our tests its isomer shifts missed 27 measured ones by 0.12 mm/s on average, and its splittings were typically a quarter off, and too large for tin(II)."}, "notes": ["The parameters are for atoms at rest. Velocities are for the γ ray of 23.87 keV. The splitting has the sign of eQVzz, for the excited level's tabulated quadrupole moment Q of −132 mb (Stone, IAEA, INDC(NDS)-0833, 2021).", "The isomer shift is against CaSnO₃ or SnO₂, from the density at the nucleus by a straight line that is fitted to the measured shifts of 27 sites. How well it ranks similar crystals hasn't been tested.", "Spin–orbit coupling is left out, which can move the gradients at and beside Sn. In our tests it moved some heavy elements' by next to nothing, and Bi's in Bi₂Se₃ by over half.", "The remaining notes are on the crystal's structure and ground state.", "r²SCAN puts grey tin, the reference for Sn, about 0.1 eV per atom too far below white tin, the metal (against the real difference in Mehl et al., arXiv:2010.07168). So a metal's formation energy can be about 0.1 eV too high for each Sn atom, as our fit to measured intermetallics also finds, with a wide scatter. That changes its energy above the hull only where elemental Sn is a competing phase."], "caution": "The crystal's structure or ground state is in some doubt; see the notes after the results.", "values": {"sites": {"Sn": {"isomer_shift_mm_per_s": 2.76, "quadrupole_splitting_mm_per_s": 0.3, "Vzz_1e21_V_per_m2": -3.57, "asymmetry": 0.29, "Vzz_axis": "at right angles to c (towards a neighbouring Mg)"}}}, "structure": {"cell": {"a": 6.523, "c": 5.536}, "sites": [["Mg", "2c", "1/3", "2/3", 0.25], ["Sn", "6h", 0.832, 0.664, 0.25]], "relaxed_in": "r²SCAN", "starting_structure": "a calculated one from the Materials Project"}, "ground_state": {"method": "r²SCAN", "program": "dft", "energy_above_hull_meV_per_atom": 199, "magnetic_order": "none"}, "notes_on_the_results": {"notes": ["At Sn, a coarser mesh of k-points changes the quadrupole splitting by 0.02 mm/s.", "By Löwdin's projections, Sn's valence shell holds 1.72 s and 2.64 p electrons, of which the p orbital along the axis of Vzz holds 0.96 electrons, and the two across it 0.84 each on average. These counts move charge from anions to cations, so they compare only between sites with like neighbours, and to about 0.03 electron. In our tests an imbalance of under 0.2 electron followed the gradient poorly. In a few test crystals an s electron was worth about +3.6 mm/s of shift, and a p electron −0.4.", "The remaining notes are on the crystal's structure and ground state.", "Another structure of this formula, one from the Materials Project in space group Pm-3m, lies 12 meV per atom below the crystal."]}, "run_times": {"this_property": ["r²SCAN single point with electric field gradients (8 atoms, 2,535 k-points): 7 s on 16 vCPUs (AMD EPYC).", "r²SCAN single point with electric field gradients (8 atoms, 1,200 k-points): 31 s on 4 vCPUs (Intel Xeon).", "r²SCAN single point (8 atoms, 576 k-points): 27 s on 4 vCPUs (Intel Xeon).", "Together these used 5.7 vCPU-minutes."]}}